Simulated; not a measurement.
{"formula": "C30H26CuN4O4", "space_group": "P-1", "property": "effective masses", "method": {"name": "r²SCAN+rVV10 without spin–orbit coupling or phonons, as the bare bands' conductivity masses, averaged over each edge's carriers at 300 K", "program": "The DFT code and BoltzTraP2 26.3.1"}, "notes": ["A carrier's mass is the harmonic mean over directions.", "The distance to the next band is the least at one k-point, among the states within 0.1 eV of the edge.", "A density-of-states mass is that of one band with both spins which would hold as many carriers.", "The moments are held in their order, which a real crystal may have lost at 300 K. Another order, even of nearly the same energy, can halve or double a heavy mass.", "Values are capped at 50 mₑ. A heavier mass is only rough, and the interpolation's noise can make it far too light.", "Coordinates of k are in the reciprocal axes of the conventional cell.", "The remaining notes are on the crystal's structure and ground state.", "r²SCAN binds monovalent Cu in oxides too weakly against divalent Cu and the metal, by about 0.1 eV for each Cu atom in our test against measurement. So it makes Cu₂O unstable against CuO and Cu, though the real one is stable.", "Without a U, the gap in r²SCAN+rVV10 of a compound with moments on an open d shell can be several times too narrow.", "r²SCAN+rVV10 can choose the wrong magnetic order, or give one to a crystal that really has none."], "caution": "Some of these results are doubtful; see the notes after them.", "values": {"electron_mass_mₑ": "over 50", "electron_masses_by_direction_mₑ": {"at 6° from b": "over 50", "at 9° from the normal to the ab plane": "over 50", "normal to the bc plane": "over 50"}, "electron_density_of_states_mass_mₑ": 12, "effective_density_of_conduction_states_at_300_K_per_cm3": 1e+21, "conduction_bottom_at": "zone-boundary point k = (0.5, 0, −0.5)", "distance_to_the_next_conduction_band_of_its_spin_eV": 1.45, "distance_to_the_conduction_bottom_of_the_other_spin_eV": 1.45, "hole_mass_mₑ": 38, "hole_masses_by_direction_mₑ": {"at 7° from b": 17, "at 9° from the normal to the ab plane": "over 50", "normal to the bc plane": "over 50"}, "hole_density_of_states_mass_mₑ": 8.1, "effective_density_of_valence_states_at_300_K_per_cm3": 5.8e+20, "valence_top_at": "zone-boundary point k = (0, 0.5, 0)", "distance_to_the_next_valence_band_of_its_spin_eV": 0.31, "distance_to_the_valence_top_of_the_other_spin_eV": 0.28}, "structure": {"cell": {"a": 7.011, "b": 7.314, "c": 12.716, "alpha": 101.04, "beta": 93.97, "gamma": 102.96}, "sites": [["N", "2i", 0.1605, 0.264, 0.0103], ["N", "2i", 0.2296, 0.5479, 0.9646], ["H", "2i", 0.0428, 0.3004, 0.8596], ["H", "2i", 0.1076, 0.3992, 0.7003], ["H", "2i", 0.0908, 0.7997, 0.3025], ["H", "2i", 0.1381, 0.5753, 0.3096], ["H", "2i", 0.2124, 0.1297, 0.3458], ["H", "2i", 0.233, 0.2222, 0.5438], ["H", "2i", 0.2276, 0.6511, 0.9196], ["H", "2i", 0.3497, 0.6891, 0.4832], ["H", "2i", 0.3481, 0.2324, 0.2108], ["H", "2i", 0.3685, 0.7813, 0.6834], ["H", "2i", 0.3776, 0.1613, 0.7124], ["H", "2i", 0.4382, 0.4788, 0.6647], ["H", "2i", 0.4805, 0.878, 0.1114], ["Cu", "1a", 0, 0, 0], ["C", "2i", 0.0435, 0.671, 0.3353], ["C", "2i", 0.0897, 0.1707, 0.3832], ["C", "2i", 0.056, 0.7247, 0.4556], ["C", "2i", 0.101, 0.2236, 0.4944], ["C", "2i", 0.0796, 0.8304, 0.6817], ["C", "2i", 0.094, 0.8806, 0.8018], ["C", "2i", 0.1337, 0.3622, 0.9354], ["C", "2i", 0.2262, 0.7288, 0.5209], ["C", "2i", 0.2376, 0.7798, 0.6323], ["C", "2i", 0.2851, 0.3953, 0.0945], ["C", "2i", 0.3271, 0.5765, 0.0664], ["C", "2i", 0.3732, 0.3724, 0.1911], ["C", "2i", 0.4472, 0.7399, 0.1343], ["C", "2i", 0.4723, 0.2844, 0.7681], ["C", "2i", 0.4928, 0.5347, 0.2591], ["O", "2i", 0.0327, 0.0332, 0.1576], ["O", "2i", 0.2253, 0.8388, 0.8576]], "relaxed_in": "r²SCAN+rVV10", "starting_structure": "a measured one from the Crystallography Open Database"}, "ground_state": {"method": "r²SCAN+rVV10", "program": "dft", "energy_above_hull_meV_per_atom": 166, "magnetic_order": "ferromagnetic", "kind_of_order_is_decided_in_this_method": false}, "notes_on_the_results": {"notes": ["Electrons, whose edge lies at the zone-boundary point k = (0.5, 0, −0.5): 87 mₑ at 6° from b, 230 at 9° from the normal to the ab plane and 6700 normal to the bc plane, with a harmonic mean of 190. Their density-of-states mass, that of one band with both spins which would hold as many carriers as all their valleys do, is 11.7 mₑ. At the edge's own wavevector, the next band of its spin lies 1.48 eV higher. Among the states within 0.1 eV of the edge, that vertical distance falls to about 1.45 eV. The other spin's edge lies about 1.45 eV higher.", "Holes, whose edge lies at the zone-boundary point k = (0, 0.5, 0): 16.7 mₑ at 7° from b, 53 at 9° from the normal to the ab plane and 2800 normal to the bc plane, with a harmonic mean of 37.9. Their density-of-states mass, that of one band with both spins which would hold as many carriers as all their valleys do, is 8.12 mₑ. At the edge's own wavevector, the next band of its spin lies 0.53 eV lower. Among the states within 0.1 eV of the edge, that vertical distance falls to about 0.31 eV. The other spin's edge lies about 0.28 eV lower.", "HSE06 puts the valence top at zone-boundary point k = (0.5, 0, −0.5), so the holes' masses may differ from these.", "The gap of these bands, 1.90 eV, is well under HSE06's, 3.75, but HSE06 can overstate the gaps of such compounds, so either may be the nearer.", "The remaining notes are on the crystal's structure and ground state.", "Its volume ends 8% smaller than in the measured structure from which it began. The calculation leaves out thermal and zero-point expansion.", "The magnetic order is undecided, since the lowest states are too close to rank with confidence. The spins lie 7.0 Å or more apart and hardly couple, so they would be paramagnetic at all but the lowest temperatures."], "on_the_method": {"known_error": "We have no test on magnets or on crystals of molecules or on bands as narrow as its electrons' and holes', whose masses depend strongly on the functional, and whose real carriers often hop as small polarons."}}, "run_times": {"this_property": ["r²SCAN+rVV10 single point with band energies, 4 runs (65 atoms, 80 k-points, spin-polarised): from 77 s (bands at 40 k-points) to 4.4 min (bands at 320 k-points) on 16 vCPUs, summing to 8.5 min.", "BoltzTraP2, band interpolation and Boltzmann transport (65 atoms, 4 bands, 51 irreducible k-points): 4 s on 4 vCPUs (Intel Xeon).", "Together these used 2.3 vCPU-hours."]}}